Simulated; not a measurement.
{"formula": "Co2(AsO4)Cl", "space_group": "P2_1/m", "property": "electronic permittivity and Born charges", "method": {"name": "HSE06 perturbation theory, with the ions held, on the structure from r²SCAN+U (U = 2.3 eV on Co), in its magnetic order", "program": "dft", "known_error": "In our tests of HSE06 on 15 magnetic insulators, beside four in which it gave no value or didn't finish, the electronic permittivity was typically 6% from the measured one, and no crystal's mean error was much over 10%, except in two compounds of Eu, whose values were 20 and 51% too high."}, "notes": ["The indices and the reflectance, at normal incidence, hold well below the gap and above the vibrations, and the polarisability is by Clausius and Mossotti's relation. A single permittivity is a mean over directions, and the single index and the reflectance follow from the mean electronic permittivity. The principal indices are listed lowest first, and the birefringence is their spread.", "Tensors have x along a and y in the plane of a and b, and a Born tensor is that of the atom at its site's listed position, with a row for each direction of the field. An element's sites are numbered in the structure's order.", "The structure's stability wasn't tested in HSE06.", "The remaining notes are on the crystal's structure and ground state.", "In our tests on oxides, the gap in r²SCAN with a U missed measured ones by 0.5 eV on average, and was about as often too wide as too narrow.", "r²SCAN+U can choose the wrong magnetic order, or give one to a crystal that really has none."], "values": {"electronic_permittivity": 3.44, "refractive_index": 1.85, "principal_refractive_indices": [1.826, 1.849, 1.888], "birefringence": 0.062, "reflectance_below_the_gap": 0.09, "electronic_polarisability_Å3_per_formula_unit": 12.1, "electronic_permittivity_tensor": [[3.53, 0, 0.08], [0, 3.42, 0], [0.08, 0, 3.37]], "born_charges_e": [{"site": "Co1", "mean": 2.23, "tensor": [[2.54, 0.31, 0.41], [-0.04, 2.26, -0.02], [0.22, -0.05, 1.9]]}, {"site": "Co2", "mean": 2.43, "tensor": [[2.08, 0, 0.13], [0, 2.51, 0], [0.09, 0, 2.71]]}, {"site": "As", "mean": 3.75, "tensor": [[3.49, 0, -0.27], [0, 3.83, 0], [0.18, 0, 3.92]]}, {"site": "O1", "mean": -1.94, "tensor": [[-2.05, 0, 0.58], [0, -1.76, 0], [0.61, 0, -2.02]]}, {"site": "O2", "mean": -1.73, "tensor": [[-1.1, 0, -0.2], [0, -1.06, 0], [-0.4, 0, -3.02]]}, {"site": "O3", "mean": -1.86, "tensor": [[-1.74, -0.41, -0.42], [-0.6, -2.45, -0.13], [-0.45, -0.12, -1.39]]}, {"site": "Cl", "mean": -1.03, "tensor": [[-1.48, 0, 0.19], [0, -0.88, 0], [0.19, 0, -0.72]]}]}, "structure": {"cell": {"a": 4.979, "b": 6.672, "c": 6.791, "beta": 90.77}, "sites": [["Co", "2a", 0, 0, 0], ["Co", "2e", 0.3485, 0.25, 0.2649], ["As", "2e", 0.4928, 0.25, 0.7622], ["O", "2e", 0.2451, 0.25, 0.9396], ["O", "2e", 0.33, 0.25, 0.5494], ["O", "4f", 0.3079, 0.5468, 0.1989], ["Cl", "2e", 0.8352, 0.25, 0.2424]], "relaxed_in": "r²SCAN+U (U = 2.3 eV on Co)", "starting_structure": "a measured one from the Crystallography Open Database"}, "ground_state": {"method": "r²SCAN+U", "program": "dft", "energy_above_hull_meV_per_atom": 0, "magnetic_order": "antiferromagnetic"}, "run_times": {"this_property": ["HSE06 single point (32 atoms, 8 k-points, spin-polarised): 7.1 min on 16 vCPUs (AMD EPYC).", "HSE06 DFPT permittivity and Born charges with their ground state (32 atoms, 8 k-points, further k-points of its own for the field's response, spin-polarised): 12 min on 32 vCPUs (AMD EPYC).", "Together these used 8.4 vCPU-hours."]}}